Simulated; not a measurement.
{"formula": "Ba8AgBi5", "space_group": "I-4", "property": "Bader charges", "method": {"name": "r²SCAN+rVV10, with Bader's analysis of the density", "program": "our DFT code", "known_error": "In our tests on over 100 crystals, our DFT code's and VASP's mean charges of an element differed by 0.01 e in the median, and by about 0.3 e at most, in perchlorates, where our DFT code's match a calculation with all the electrons."}, "notes": ["A Bader charge is not an oxidation state: in a salt it's usually smaller, and in an alloy it also counts how the atoms share the space.", "Our own script averages the atoms' charges, and gives any maximum of the density on a bond between two like atoms of a non-metal or metalloid to those atoms.", "The values leave out spin–orbit coupling.", "The remaining notes are on the crystal's structure and ground state.", "The ground state's two gaps alone don't show whether spin–orbit coupling has inverted the bands.", "With spin–orbit coupling a gap in r²SCAN+rVV10 is usually too narrow, unless the bands are inverted, so it needn't be nearer the real one than the gap without."], "caution": "The crystal's structure or ground state is in some doubt; see the notes after the results.", "values": {"mean_charges_e": {"Ba": 1.23, "Ag": -0.89, "Bi": -1.79}, "mean_basin_volumes_Å3": {"Ba": 31.8, "Ag": 47.2, "Bi": 58.0}}, "structure": {"cell": {"a": 10.583, "c": 10.557}, "sites": [["Ba", "8g", 0.0741, 0.1823, 0.312], ["Ba", "8g", 0.0751, 0.3301, 0.9492], ["Ag", "2a", 0, 0, 0], ["Bi", "2c", 0, 0.5, 0.25], ["Bi", "8g", 0.1294, 0.2515, 0.6296]], "relaxed_in": "r²SCAN+rVV10", "starting_structure": "a calculated one from the Alexandria database"}, "ground_state": {"method": "r²SCAN+rVV10", "program": "our DFT code", "energy_above_hull_meV_per_atom": 1, "magnetic_order": "none"}, "notes_on_the_results": {"notes": ["The remaining notes are on the crystal's structure and ground state.", "At its size, the gap in r²SCAN+rVV10 is typically 20 to 40% too narrow, by our tests, and can be under half the real one."]}, "run_times": {"this_property": ["Our DFT code, r²SCAN+rVV10 single point with Bader charges (14 atoms, 4×4×4 k-mesh): 61 s on 4 vCPUs (AMD EPYC)."]}}